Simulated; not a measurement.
{"formula": "Na2CuPuCl8", "space_group": "P-1", "property": "magnetic ground state among collinear orders", "method": {"name": "r²SCAN+rVV10", "program": "dft", "known_error": "On compounds of Ce, Yb and the actinides in our tests, it told rightly whether a magnet has a net moment or is an antiferromagnet in 29 of 41, and gave moments to 30 of 43 that have no magnetic order."}, "notes": ["The moments are spins alone, and a site's is that within a sphere whose radius is about 0.4 of its atom's shortest bond.", "A label such as Cl1 counts that element's sites, in the structure's order.", "The values with spin–orbit coupling rest on a further run, with no atom moved and the spins started along c. All the others leave it out. A small change in an actinide's spin doesn't show that the coupling matters little.", "r²SCAN binds monovalent Cu in halides too weakly against divalent Cu and the metal, by 0.3 to 0.5 eV for each Cu atom in our tests against measurement. So it makes the real CuCl, CuBr and CuI unstable, and halides with less Cu too stable.", "A partly filled 5f shell has several states in r²SCAN, and a calculation can end in one that is up to 0.1 eV per atom above the lowest, with another gap and another ranking of the magnetic orders.", "The moments on plutonium are the spins alone, without the orbital moment, which opposes the spin and is usually as large or larger. The real moments on plutonium, and their order, may be quite different, or they may vanish.", "r²SCAN puts the filled 5f levels of plutonium too high and the empty ones too low, so the real gap may be much wider than r²SCAN's, as it was by 1.5 to 2 eV in our tests of three dioxides."], "caution": "Some of these results are doubtful; see the notes after them.", "values": {"magnetic_order": "ferrimagnetic", "kind_of_order_is_decided_in_this_method": false, "net_moment_μB_per_formula_unit": 3.0, "magnetisation_T": 0.11, "site_moments_μB": {"Cu": -0.58, "Pu": 3.86, "Cl1": -0.04, "Cl2": -0.1, "Cl3": -0.08}, "with_spin_orbit": {"sizes_of_spin_moments_μB": {"Cu": 0.58, "Pu": 3.67}, "net_spin_moment_μB_per_formula_unit": 2.85}, "without_it_on_the_same_k_points": {"sizes_of_spin_moments_μB": {"Cu": 0.58, "Pu": 3.86}, "net_spin_moment_μB_per_formula_unit": 3.0}, "list_of_orders": [{"order": "spins opposed in all of the Cu–Pu pairs at 3.91 Å, none of the Cu–Cu pairs at 6.16 Å and all at 6.86 Å", "energy_meV_per_magnetic_atom": -11.1}, {"order": "spins opposed in all of the Cu–Pu pairs at 3.91 Å, all of the Cu–Cu pairs at 6.16 Å and none at 6.86 Å", "energy_meV_per_magnetic_atom": -11.0}, {"order": "the ground state's order (spins opposed in all of the Cu–Pu pairs at 3.91 Å, none of the Cu–Cu pairs at 6.16 Å and none at 6.86 Å)", "energy_meV_per_magnetic_atom": -10.9}, {"order": "parallel spins", "energy_meV_per_magnetic_atom": 0}]}, "structure": {"cell": {"a": 6.16, "b": 7.363, "c": 7.823, "alpha": 86.13, "beta": 87.27, "gamma": 60.13}, "sites": [["Na", "2i", 0.503, 0.4978, 0.2342], ["Cu", "1a", 0, 0, 0], ["Pu", "1b", 0, 0, 0.5], ["Cl", "2i", 0.0265, 0.2547, 0.2678], ["Cl", "2i", 0.0194, 0.2107, 0.7587], ["Cl", "2i", 0.4151, 0.7982, 0.9871], ["Cl", "2i", 0.4802, 0.7596, 0.4828]], "relaxed_in": "r²SCAN+rVV10", "starting_structure": "a calculated one from the Alexandria database"}, "ground_state": {"method": "r²SCAN+rVV10", "program": "dft", "energy_above_hull_meV_per_atom": 45}, "notes_on_the_results": {"notes": ["By their coarse meshes of k-points, the list's energies can be several meV off.", "The crystal's relaxation moved far from the starting structure.", "The magnetic order is undecided, since the lowest states are too close to rank with confidence. One of them has opposed spins and no net moment, and the values are for another. Spins are opposed in all of the Cu–Pu pairs at 3.91 Å.", "No state is clearly lower than this one, of those found from 17 collinear starts. The list's distances and energies, per Cu or Pu atom, are from rougher runs with fewer k-points, on the structure relaxed from parallel spins. With the two compared states relaxed and with the full k-points, the lowest of them lies 0.1 meV per Cu or Pu atom below this state, which is too little to count. The list leaves out further states, from −10.7 up."]}}